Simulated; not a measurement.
{"formula": "ScPdSn", "space_group": "P-62m", "property": "plasma frequency and Fermi velocity", "method": {"name": "r²SCAN", "program": "The DFT code and BoltzTraP2 26.3.1", "known_error": "In our tests on 28 metals, its plasma frequencies missed the measured ones by 13% in the median and were mostly too high, most of all in the magnets Fe and FeSn, at 1.7 and 2.6 times the measured."}, "notes": ["BoltzTraP2 interpolated the bands from 640 irreducible k-points. The sums over the Fermi surface are at 300 K, without spin–orbit coupling. The plasma frequency is Drude's, unscreened. All electrons are taken to have one mean free path λ, which isn't calculated. Correlations that make electrons heavier are left out."], "values": {"plasma_frequency_eV": 3.53, "rms_fermi_velocity_1e5_m_per_s": 3.99, "resistivity_times_mean_free_path_1e-16_ohm_m2": 16.7, "lowest_plasma_frequency_eV": 2.86, "highest_plasma_frequency_eV": 4.57, "resistivity_times_mean_free_path_along_best_axis_1e-16_ohm_m2": 10.9, "resistivity_times_mean_free_path_along_worst_axis_1e-16_ohm_m2": 22.8}, "structure": {"cell": {"a": 6.971, "c": 4.243}, "sites": [["Sc", "3f", 0.4373, 0, 0], ["Pd", "3g", 0.755, 0, 0.5], ["Sn", "1a", 0, 0, 0], ["Sn", "2d", "1/3", "2/3", 0.5]], "relaxed_in": "r²SCAN", "starting_structure": "a guess, made by putting other elements into a known structure and scaling its cell"}, "ground_state": {"method": "r²SCAN", "program": "dft", "energy_above_hull_meV_per_atom": 69, "magnetic_order": "none"}, "notes_on_the_results": {"notes": ["The plasma frequency is 2.86 eV in the ab plane and 4.57 along c, with a root mean square of 3.53. On their own k-mesh, these sums have 0.59 states per eV and atom at the Fermi level.", "The resistivity times λ is 22.8 × 10⁻¹⁶ Ω m² in the ab plane and 10.9 along c, with a harmonic mean of 16.7.", "The remaining notes are on the crystal's structure and ground state.", "The crystal lies 69 meV per atom above another structure of this formula, one from the Materials Project in space group P-62c."]}, "run_times": {"this_property": ["r²SCAN single point with band energies (9 atoms, 324 k-points, bands at 48 k-points): 32 s on 4 vCPUs (Intel Xeon).", "r²SCAN single point with band energies, 6 runs (9 atoms, 324 k-points): from 12 s to 28 s (both of those: bands at 320 k-points) on 16 vCPUs, summing to 1.9 min.", "BoltzTraP2, band interpolation and Boltzmann transport, 4 runs (9 atoms, 6 bands): from 4 s (48 irreducible k-points) to 10 s (640 irreducible k-points) on 4 vCPUs (Intel Xeon), summing to 23 s.", "Together these used 34 vCPU-minutes."]}}